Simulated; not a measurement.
{"formula": "Cu2HgI4", "space_group": "I-42m", "property": "piezoelectric response", "method": {"name": "r²SCAN+rVV10, from the Berry phases and stresses of strained cells, the Born charges and the vibrations at Γ, at 0 K, with the response to a field in r²SCAN", "program": "dft", "known_error": "In our tests of r²SCAN on three crystals like wurtzite, d₃₃ was 2 to 20% from the measured one, and a soft crystal's coefficients, or those whose electrons' and atoms' parts largely cancel, can be much further off."}, "notes": ["The coefficients are the independent ones of one domain, in Voigt's notation, with x along a and y in the plane of a and b. e is for a held strain, and d for a free crystal. Both change sign in the inverted crystal.", "The values leave out spin–orbit coupling.", "The remaining notes are on the crystal's structure and ground state.", "r²SCAN binds monovalent Cu in halides too weakly against divalent Cu and the metal, by 0.3 to 0.5 eV for each Cu atom in our tests against measurement. So it makes the real CuCl, CuBr and CuI unstable, and halides with less Cu too stable.", "r²SCAN+rVV10 puts Cu's and Ag's filled d levels too high, so such a compound's gap is typically 1 to 2 eV too narrow, and can close.", "With spin–orbit coupling a gap in r²SCAN+rVV10 is usually too narrow, so it needn't be nearer the real one than the gap without."], "values": {"largest_longitudinal_e_C_per_m2": 0.29, "largest_longitudinal_d_pC_per_N": 10.7, "largest_shear_d_pC_per_N": 20.5, "size_of_hydrostatic_d_pC_per_N": 0.0, "largest_longitudinal_g_mV_m_per_N": 124, "largest_thickness_coupling_k2_percent": 2.3, "largest_shear_thickness_coupling_k2_percent": 6.0, "largest_clamped_film_e31f_C_per_m2": 0.26, "largest_harvesting_figure_GPa": 0.79, "e_C_per_m2": {"e14": -0.25, "e36": -0.26}, "d_pC_per_N": {"d14": -20.5, "d36": -14.7}, "elastic_constants_GPa": {"C11": 35.2, "C12": 24.8, "C13": 19.5, "C33": 28.4, "C44": 12.0, "C66": 17.4}}, "structure": {"cell": {"a": 6.03, "c": 12.348}, "sites": [["Cu", "4d", 0, 0.5, 0.25], ["Hg", "2a", 0, 0, 0], ["I", "8i", 0.2273, 0.2273, 0.3692]], "relaxed_in": "r²SCAN+rVV10", "starting_structure": "a measured one from the Crystallography Open Database"}, "ground_state": {"method": "r²SCAN+rVV10", "program": "dft", "energy_above_hull_meV_per_atom": 5, "magnetic_order": "none"}, "notes_on_the_results": {"notes": ["The longitudinal e is largest in size along (x, y, z) = (0.58, 0.58, 0.58), at −0.29 C/m². Of that, +0.39 comes from the electrons with the atoms held, and −0.68 from the atoms' shifts.", "A plate's most nearly longitudinal thickness vibration has a coupling k² of up to 2.3%, with the plate's normal along (x, y, z) = (0.55, 0.55, 0.62). Along it, the static permittivity with the cell held is 9.3, and the stiffness against stretching is 43 GPa. A shear thickness vibration's k² is up to 6.0%, with the normal along the lattice's [110]. Its motion is along (x, y, z) = (0.00, 0.00, 1.00), with an e of 0.25 C/m² in size and a stiffness at zero field of 12.0 GPa. The static permittivity along that normal is 8.9.", "In a film that its substrate holds in the plane, the transverse coefficient e₃₁,f, which is the charge on its faces for a stretch in the plane, is up to 0.26 C/m² in size, with the film's normal along (x, y, z) = (0.56, 0.56, 0.61). With that normal, e₃₁,f is +0.26 C/m² for a stretch along (x, y, z) = (0.71, −0.71, 0.00), against +0.24 for one across that. Of the +0.26, −0.36 comes from the electrons with the atoms held, and +0.62 from the atoms' shifts. The harvesting figure e₃₁,f²/ε is up to 0.79 GPa, with the normal along (x, y, z) = (0.56, 0.56, 0.60), where the film's relative permittivity is 9.5.", "In size, the largest longitudinal d is 10.7 pC/N, along (x, y, z) = (0.58, 0.58, 0.58). The largest voltage coefficient g of a plate with electrodes on its faces, which is d over the free crystal's permittivity, both along its normal, is 124 mV m/N, along (x, y, z) = (0.58, 0.58, 0.57). The largest shear coefficient of any cut is 20.5 pC/N in size, with the field along a, and the shear in the plane normal to the field. The crystal isn't polar, so an equal pressure on all sides gives no polarisation."]}, "run_times": {"this_property": ["r²SCAN+rVV10 finite-difference Γ-point phonons with their ground state (7 atoms, 5×5×5 k-mesh): 46 s on 16 vCPUs (AMD EPYC).", "r²SCAN DFPT permittivity and Born charges with their ground state (7 atoms, 5×5×5 k-mesh, 7×7×7 k-mesh for the density and further k-points of its own for the field's response): 41 s on 16 vCPUs (AMD EPYC).", "r²SCAN+rVV10 single point with Berry-phase polarisation (7 atoms, 8×8×8 k-mesh): 28 s on 4 vCPUs (AMD EPYC).", "r²SCAN+rVV10 single point with Berry-phase polarisation, 4 runs (7 atoms, 8×8×8 k-mesh): 16 to 32 s each on 16 vCPUs (AMD EPYC), summing to 89 s.", "Together these used 49 vCPU-minutes."]}}